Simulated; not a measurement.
{"formula": "Ta2AlC", "space_group": "P6_3/mmc", "property": "the optical frequencies, with the atoms that move in each", "method": {"name": "lattice dynamics at Γ, starting from the crystal as relaxed in rVV10", "program": "VASP 6.6.1", "run_in": "rVV10", "as_run": ["VASP calculated the vibrations at Γ from displacements in rVV10, for the relaxed crystal."], "in_general": "The harmonic frequencies at the zone centre of the primitive cell are calculated in the ground state's own method and magnetic order, for a metal or an insulator. They leave out the longitudinal shift, anharmonicity and the rest of the zone, so they can't show that a crystal is stable. Against 15 or more crystals' measurements, r²SCAN's and HSE06's highest frequency was typically 2 or 3% off, more if soft. Our DFT code gives the force constants, or VASP the forces on displaced atoms, from which our own scripts take them. The scripts impose the crystal's symmetry and the acoustic sum rule, and find the modes."}, "notes": ["VASP calculated the vibrations at Γ from displacements in rVV10, for the relaxed crystal."], "values": {"lowest_optical_vibration_at_Γ_in_cm⁻¹": 63, "highest_vibration_at_Γ_without_the_longitudinal_shift_in_cm⁻¹": 641}, "structure": {"cell": {"a": 3.107, "c": 14.007}, "sites": [["Ta", "4f", "1/3", "2/3", 0.5909], ["Al", "2c", "1/3", "2/3", 0.25], ["C", "2a", 0, 0, 0]], "relaxed_in": "rVV10", "starting_structure": "a calculated one from the Materials Project"}, "notes_on_the_results": {"notes": ["Optical vibrations at Γ in cm⁻¹, each with the element that has the largest share of its kinetic energy: 63 (×2, 97% Ta), 94 (97% Ta), 110 (×2, 89% Ta), 126 (×2, 100% Ta), 164 (94% Ta), 186 (×2, 93% Al), 186 (×2, 89% Al), 192 (100% Ta), 340 (94% Al), 353 (93% Al), 614 (97% C), 616 (97% C), 641 (×2, 97% C), 641 (×2, 97% C).", "Each element's frequency in cm⁻¹, if one of its atoms moved in every primitive cell, all in step, with the other atoms held, as a root mean square over sites and directions: Ta 138, Al 243 and C 623. That leaves out the forces between an atom and its own copies, the nearest 3.1 Å away, so an atom that moved alone could be far faster. The root mean square of all the frequencies at Γ, with the three acoustic ones as zero, is 348 cm⁻¹."]}, "run_times": {"this_calculation": ["VASP, rVV10 forces in one displaced cell for Γ phonons, 5 runs (8 atoms, 1,024 k-points): 2.0 to 6.8 min each on 16 vCPUs, summing to 20 min."]}}